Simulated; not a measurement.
{"formula": "Mg2CrTa2O8", "space_group": "P-1", "property": "effective masses", "method": {"name": "r²SCAN+U without spin–orbit coupling or phonons, as the bare bands' conductivity masses, averaged over each edge's carriers at 300 K", "program": "The DFT code and BoltzTraP2 26.3.1"}, "notes": ["A carrier's mass is the harmonic mean over directions.", "The distance to the next band is the least at one k-point, among the states within 0.1 eV of the edge.", "The moments are held in their order, which a real crystal may have lost at 300 K. Another order, even of nearly the same energy, can halve or double a heavy mass.", "Values are capped at 50 mₑ. A heavier mass is only rough, and the interpolation's noise can make it far too light.", "These masses can depend strongly on the U, and with the same U two codes differed by a quarter in one of our tests. Real carriers in such a crystal may hop as small polarons, which are left out.", "Coordinates of k are in the reciprocal axes of the conventional cell.", "The remaining notes are on the crystal's structure and ground state.", "In our tests on oxides, the gap in r²SCAN with a U missed measured ones by 0.5 eV on average, and was about as often too wide as too narrow.", "r²SCAN+U can choose the wrong magnetic order, or give one to a crystal that really has none."], "caution": "Some of these results are doubtful; see the notes after them.", "structure": {"cell": {"a": 5.139, "b": 6.006, "c": 9.937, "alpha": 104.87, "beta": 90.91, "gamma": 91.08}, "sites": [["Mg", "2i", 0.2444, 0.3703, 0.4575], ["Mg", "2i", 0.2527, 0.9142, 0.5452], ["Cr", "2i", 0.2512, 0.1453, 0.9976], ["Ta", "2i", 0.2401, 0.7943, 0.2372], ["Ta", "2i", 0.2644, 0.5321, 0.7645], ["O", "2i", 0.0476, 0.2013, 0.6226], ["O", "2i", 0.0648, 0.4916, 0.1487], ["O", "2i", 0.0858, 0.9503, 0.1194], ["O", "2i", 0.1234, 0.6553, 0.6166], ["O", "2i", 0.379, 0.0535, 0.3841], ["O", "2i", 0.429, 0.782, 0.8795], ["O", "2i", 0.4262, 0.2915, 0.8518], ["O", "2i", 0.4494, 0.5915, 0.3738]], "relaxed_in": "r²SCAN+U (U = 1 eV on Cr)", "starting_structure": "a calculated one from the Materials Project"}, "values": {"electron_mass_mₑ": 7.6, "electron_masses_by_direction_mₑ": {"at 15° from [110]": 4.8, "at 20° from [1−10]": 8.6, "at 3° from [011]": 14}, "electron_density_of_states_mass_mₑ": 7.2, "effective_density_of_conduction_states_at_300_K_per_cm3": 4.9e+20, "conduction_bottom_at": "Γ", "distance_to_the_next_conduction_band_of_its_spin_eV": 0.3, "hole_mass_mₑ": "over 50", "hole_masses_by_direction_mₑ": {"at 20° from [1−10]": 45, "at 22° from [110]": "over 50", "at 13° from c": "over 50"}, "hole_density_of_states_mass_mₑ": 23, "effective_density_of_valence_states_at_300_K_per_cm3": 2.8e+21, "valence_top_at": "zone-boundary point k = (0, 0, 0.5)", "distance_to_the_next_valence_band_of_its_spin_eV": 0.97}, "ground_state": {"method": "r²SCAN+U", "program": "dft", "energy_above_hull_meV_per_atom": 63, "magnetic_order": "antiferromagnetic"}, "notes_on_the_results": {"notes": ["Holes, whose edge lies at the zone-boundary point k = (0, 0, 0.5): 44.9 mₑ at 20° from [1−10], 71 at 22° from [110] and 220 at 13° from c, with a harmonic mean of 73. Their density-of-states mass, with all bands and valleys, is 23.1 mₑ. At the edge's own wavevector, the next band of its spin lies 1.07 eV lower. Among the states within 0.1 eV of the edge, that vertical distance falls to about 0.97 eV.", "HSE06 puts the conduction bottom near k = (0.49, 0.1, −0.14), so the electrons' masses may differ from these.", "HSE06 puts the valence top near k = (−0.12, 0.1, 0.3), so the holes' masses may differ from these.", "The gap of these bands, 1.51 eV, is well under HSE06's, 2.82, but HSE06 can overstate the gaps of such compounds, so either may be the nearer.", "The remaining notes are on the crystal's structure and ground state.", "The lowest calculated mixture of competing phases rests on the fitted energy of Cr, with which that metal's compounds are usually off by 0.1 eV for each of its atoms, and seldom by over 0.3. Alloys and other metal-rich compounds of Cr are left out in r²SCAN+U, and one of them might lower the mixture."], "on_the_method": {"known_error": "We have no test on magnets or on bands as narrow as its electrons' and holes', whose masses depend strongly on the functional and the U, and whose real carriers often hop as small polarons."}}, "run_times": {"this_property": ["r²SCAN+U single point with band energies, 5 runs (26 atoms, 120 k-points, spin-polarised): from 50 s (bands at 1 k-point) to 3.4 min (bands at 320 k-points) on 16 vCPUs (AMD EPYC), summing to 11 min.", "BoltzTraP2, band interpolation and Boltzmann transport (26 atoms, 6 bands, 367 irreducible k-points): 3 s on 4 vCPUs (AMD EPYC).", "Together these used 3.0 vCPU-hours."]}}